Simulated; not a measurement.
{"subject": "Segregation of N to the coincidence interface of Ir(111) with N-terminated wurtzite AlN(000-1)", "series": ["Guests at the coincidence interface of Ir(111) with N-terminated wurtzite AlN(000-1), in which the guest changes", "N at the interfaces of Ir (fcc), in which the other material or the faces that meet changes"], "method": "Plane-wave PAW r²SCAN, at a cutoff of 570 eV, with no spin–orbit coupling, zero-point energy or entropy. The periodic cell has 141 sites and one guest for every 0.77 nm² of the interface, 9.4 Å from its images. Its size is fixed, and its second interface, whose atoms are held, is 13.2 Å away across the Ir. The learned potential PET-MAD proposed forms at the interface from 48 starts. r²SCAN relaxed 7 of those forms, mostly the likeliest to be lowest. The perfect crystal, in a cell of 108 sites, was searched likewise. The starts had the guest both on sites and in holes, and an atom that it replaces goes to the perfect crystal. A guest beside a vacancy wasn't tried, and a large one may lie lower there. Nor was it tried on the sites of the AlN or inside that, where it may lie lower. Relaxations ran to 0.015 eV/Å, looser than the program's default, on 6 k-points with a Gaussian smearing of 0.25 eV. Each energy is a single point on 31 k-points, at a smearing of 0.15 eV, with a search for lower electronic states, extrapolated to no smearing. In those the program solves a few k-points and interpolates to the rest, which isn't its default, and the search's trials take a coarser mesh. The other cells' meshes are about as dense. The other methods are such single points on r²SCAN's lowest structures, scaled to their own volume of Ir: PBEsol (480 eV, lengths × 0.9959) and RPBE (480 eV, lengths × 1.011). Neighbours are an element's atoms up to 1.25 times as far as its nearest. A segregation energy is a form's energy less that of the guest's lowest form in the perfect crystal, so a negative one means that the interface binds it. Whether the guest would dissolve or precipitate isn't tested.", "known_errors": "In our tests on 6 cases at interfaces, twice the area moved the lowest segregation energy by 0.04 eV on average (8% of the mean size, and at most 0.11 eV), and the change in the work of separation by 0.07 eV on average (8% of the mean size, and at most 0.18 eV). Harder searches on other potentials found a form over 0.05 eV lower, in the bulk or at the interface, in none of 20 random cases, and on the faces in 4 of 20. None of those tests had a compound wire or SiO2. ", "lab_check": "Too few measurements could be compared to pass or fail our segregation energies at interfaces. Against the only one, a loosely measured enthalpy at Al's interface with Al₂O₃, r²SCAN bound the guest too weakly, by 57% of the measured size.", "clean_interface": {"method": "r²SCAN", "surface_cells_of_wire_and_partner": [4, 3], "angle_between_their_shortest_lattice_vectors_deg": 30.0, "wire_strain_percent": 0, "partner_principal_strains_percent": [1.0, 1.0], "wire_thickness_A": 13.2, "partner_thickness_A": 10.2, "wire_atoms_in_a_full_layer": 12, "wire_atoms_added_at_the_interface": -3, "wires_outer_layers": [{"atoms": 9, "spacing_from_the_partners_first_layer_A": 2.0}], "pairs_across_the_interface": {"Ir-Al": {"shortest_A": 3.0, "within_3.14_A": {"pairs_per_nm2": 23.4, "mean_A": 3.01}}, "Ir-N": {"shortest_A": 2.09, "within_2.54_A": {"pairs_per_nm2": 11.7, "mean_A": 2.09}}}, "work_of_separation_J_m2": 4.18, "parted_face": "The faces keep the interface's own arrangement or number of atoms, so they aren't both perfect.", "work_of_adhesion_against_a_perfect_face_J_m2": 3.05, "work_of_parting_one_layer_within_the_wire_J_m2": 5.05, "found_by": "learned potentials' searches over translations and the number of the wire's atoms, with the lowest forms relaxed in r²SCAN. The orientation and termination were chosen, and the interface was kept sharp."}, "in_the_perfect_crystal": [{"form": "interstitial", "r²SCAN": {"nearest_site_of_the_clean_cell_A": 1.66, "guest_to_neighbours_A": {"Ir": [1.9, 1.9, 1.9, 1.9]}, "guest_Voronoi_volume_A3": 10.3, "largest_move_of_the_host_A": 0.24, "guest_Bader_charge_e": -0.93}}, {"form": "in place of Ir", "r²SCAN": {"site_without_the_guest": {"neighbours": "12 Ir at a mean 2.72 Å", "Voronoi_volume_A3": 14.2}, "guest_off_that_site_A": 1.07, "guest_to_neighbours_A": {"Ir": [1.96, 1.96, 1.96]}, "guest_Voronoi_volume_A3": 13.2, "largest_move_of_the_host_A": 0.06, "guest_Bader_charge_e": -0.76, "above_the_lowest_eV": 0.93}}], "at_the_interface": [{"form": "interstitial, 1.2 Å from the plane", "such_places_per_nm2": 11.72, "r²SCAN": {"nearest_site_of_the_clean_cell_A": 1.7, "guest_to_neighbours_A": {"Ir": [1.89, 2.0, 2.01, 2.17]}, "guest_Voronoi_volume_A3": 12.1, "largest_move_of_the_host_A": 0.2, "guest_Bader_charge_e": -0.81, "segregation_energy_eV": -1.74}}, {"form": "interstitial, 1.2 Å from the plane", "such_places_per_nm2": 3.91, "r²SCAN": {"nearest_site_of_the_clean_cell_A": 1.6, "guest_to_neighbours_A": {"Ir": [1.94, 1.94, 1.94, 2.05]}, "guest_Voronoi_volume_A3": 10.8, "largest_move_of_the_host_A": 0.34, "guest_Bader_charge_e": -0.98, "segregation_energy_eV": -1.56}}, {"form": "interstitial, 0.8 Å from the plane", "such_places_per_nm2": 3.91, "r²SCAN": {"nearest_site_of_the_clean_cell_A": 1.35, "guest_to_neighbours_A": {"Ir": [1.84, 1.85, 1.92], "Al": [2.43]}, "guest_Voronoi_volume_A3": 11.0, "largest_move_of_the_host_A": 0.68, "guest_Bader_charge_e": -0.9, "segregation_energy_eV": -1.04}}, {"form": "interstitial, 1.3 Å from the plane", "such_places_per_nm2": 11.72, "r²SCAN": {"nearest_site_of_the_clean_cell_A": 1.21, "guest_to_neighbours_A": {"Ir": [1.89, 1.89, 2.09, 2.15]}, "guest_Voronoi_volume_A3": 11.5, "largest_move_of_the_host_A": 0.77, "guest_Bader_charge_e": -0.88, "segregation_energy_eV": -1.04}}, {"form": "interstitial, 1.6 Å from the plane", "such_places_per_nm2": 11.72, "r²SCAN": {"nearest_site_of_the_clean_cell_A": 1.31, "guest_to_neighbours_A": {"Ir": [1.87, 2.0, 2.02, 2.1]}, "guest_Voronoi_volume_A3": 12.1, "largest_move_of_the_host_A": 0.63, "guest_Bader_charge_e": -0.82, "segregation_energy_eV": -0.96}}, {"form": "interstitial, 1.6 Å from the plane", "such_places_per_nm2": 11.72, "r²SCAN": {"nearest_site_of_the_clean_cell_A": 1.93, "guest_to_neighbours_A": {"Ir": [1.97, 1.98, 2.05]}, "guest_Voronoi_volume_A3": 12.8, "largest_move_of_the_host_A": 0.11, "guest_Bader_charge_e": -0.74, "segregation_energy_eV": -0.93}}], "lowest_form": {"segregation_energy_eV": {"r²SCAN": -1.74, "PBEsol": -1.9, "RPBE": -1.62}, "agreement": "The methods agree on the sign. In r²SCAN, PBEsol and RPBE the interface binds the guest. They span 0.28 eV, or 15% of the largest."}, "cohesion": {"method": "The cell is parted between its two materials by 13 Å of vacuum, with a dipole correction, and relaxed. The change in the work of separation is the guest's energy on the faces less that in its lowest form at the interface (Rice and Wang's measure), so a positive one strengthens it and a negative one embrittles it. This is ideal brittle parting, with no plasticity, and it matters only as far as the guest gathers there. r²SCAN relaxed 7 of the potential's forms on the faces. The two materials stay joined at the cell's second interface.", "lab_check": "This sort missed its lab check, of the sign of a guest's effect on adhesion. With the guest in the lowest form that counted on either face, r²SCAN (in some cases r²SCAN+rVV10) had the right sign in 12 of 13 cases where it lowers a measured adhesion, and in 6 of 11 where it raises one (3 of 11 before we found values on oxides' faces unsound, and stopped counting them). With the guest kept on the wire's face those were 9 of 13 and 9 of 11. Most of the measurements are loose, and a bare face can be far more reactive than a real one.", "doubts": ["Some of these results are doubtful; see the notes after them."], "with_the_guest_on_the_face_of_the_wire": {"form": "added, 1.0 Å beyond the outermost plane of the face of Ir", "r²SCAN": {"guest_to_neighbours_A": {"Ir": [1.93, 1.93, 1.93]}, "largest_move_of_the_host_A": 0.16, "guest_Bader_charge_e": -0.89, "change_in_work_function_eV": 0.13, "segregation_energy_eV": -4.47}, "change_in_work_of_separation_eV_per_guest": {"r²SCAN": -2.73, "PBEsol": -2.74, "RPBE": -2.71}, "at_this_coverage": {"r²SCAN": {"J_m2": -0.57, "percent_of_the_clean_work": -13.6}}, "agreement": "The methods agree on the sign. In r²SCAN, PBEsol and RPBE it lowers the work of separation of the interface. They span 0.03 eV, or 1% of the largest."}, "with_the_guest_on_the_face_of_the_other_material": {"form": "added, 2.3 Å beyond the outermost plane of the face of AlN", "r²SCAN": {"guest_to_neighbours_A": {"N": [1.09]}, "largest_move_of_the_host_A": 1.33, "guest_Bader_charge_e": 0.15, "change_in_work_function_eV": 0.58, "segregation_energy_eV": -2.74}, "change_in_work_of_separation_eV_per_guest": {"r²SCAN": -1.01, "PBEsol": -1.62, "RPBE": -2.09}, "at_this_coverage": {"r²SCAN": {"J_m2": -0.21, "percent_of_the_clean_work": -5.0}}, "agreement": "The methods agree on the sign. In r²SCAN, PBEsol and RPBE it lowers the work of this parting, which isn't the easiest. They span 1.08 eV, or 52% of the largest."}, "notes_on_the_results": {"doubts": ["In r²SCAN, PBEsol and RPBE, on the faces, the cell without the guest is magnetic, and the guest can change its moments.", "So its faces are metastable, and the value of a guest that disturbs them is unsure by up to about 1.0 eV."]}}, "structure": {"about": "The lowest form at the interface, relaxed in r²SCAN, in Å, from the guest outwards. The interface is normal to z.", "cell": [[8.156, 4.709, 0.0], [-8.156, 4.709, 0.0], [0.0, 0.0, 23.453]], "atoms": "N 0.00 0.00 0.00; Ir -0.75 1.71 0.30; Ir -0.48 -0.27 -1.93; Ir -1.65 -1.13 0.25; Ir 1.94 0.95 0.25; N -1.12 -1.05 2.30; N 1.66 0.55 2.29; Ir 0.80 2.13 -1.90; Ir 2.20 -0.32 -1.96; Al 0.73 -1.05 2.71; N -1.05 2.10 2.30; Ir 0.76 -2.64 -1.93; Al -1.98 0.53 2.80; Ir -2.00 2.12 -1.91; Al 0.76 2.10 2.83; Ir -3.47 1.10 0.24; Ir -0.72 -3.66 0.24; Ir 1.99 -3.18 0.24; Ir -3.29 -0.30 -1.88; Ir -1.96 -2.67 -1.87; N 1.67 -2.64 2.24; Ir 1.03 3.70 0.25; Ir 3.75 -1.07 0.24; Ir 0.77 0.52 -4.14; Al -1.99 -2.61 2.82; N -3.77 0.56 2.24; Al 3.46 0.52 2.80; Ir 3.47 2.09 -1.93; Ir -0.59 -1.84 -4.12; Ir -1.95 0.51 -4.12; N 1.62 3.67 2.25; Ir 3.50 -2.64 -1.88; N 0.75 -1.05 4.64; Ir 4.65 1.55 0.24; N 4.33 -1.05 2.25; Ir 2.13 -1.85 -4.15; Ir -0.59 2.86 -4.13; Al 0.74 -4.18 2.79; N -1.97 0.53 4.70; Al 3.46 -2.61 2.81; N 0.75 2.09 4.72; Ir 4.89 -0.24 -1.89; N 4.37 2.06 2.24; Ir 3.50 0.51 -4.14; Al -1.06 -1.04 5.25; Ir 2.14 2.87 -4.14; Al -4.69 -1.04 2.69; Al 1.66 0.51 5.25; Ir -3.31 -1.84 -4.12; N -1.98 -2.62 4.71; Al -1.07 2.10 5.25; N 3.47 0.52 4.69; Ir 0.77 -4.20 -4.14; Al 1.65 -2.62 5.25; Ir -4.65 0.51 -4.12; Ir -5.98 -0.26 -1.90; N 0.75 -4.19 4.68; N 3.47 -2.62 4.70; Al -3.78 0.51 5.25; Ir -0.59 1.28 -6.34; Ir 0.77 -1.06 -6.37; Al 1.67 3.67 5.25; Ir 4.85 -1.85 -4.14; N -4.69 -1.05 4.63; Ir -1.97 -1.05 -6.33; Ir 2.14 1.30 -6.34; Al 6.17 -1.02 2.72; Al 4.38 -1.04 5.26; Al 4.36 2.09 5.25; Ir -0.58 -3.41 -6.34; Ir -3.30 1.31 -6.35; N -1.06 -1.04 7.15; Ir 3.48 -1.05 -6.34; N 1.67 0.51 7.15; Ir 0.75 3.66 -6.34; N 7.10 0.56 2.25; Ir 6.21 0.51 -4.13; Ir 2.13 -3.43 -6.34; N -1.06 2.09 7.15; N 1.65 -2.62 7.15; N 6.18 -1.04 4.65; Al 0.76 -1.05 7.72; Ir 7.59 -0.31 -1.92; Ir -4.67 -1.06 -6.36; Al -1.96 0.52 7.74; Al 0.76 2.09 7.70; Ir 4.85 1.28 -6.34; N -3.77 0.51 7.15; N 1.66 3.67 7.15; Al -1.96 -2.62 7.71; N 4.38 -1.04 7.15; Al 3.47 0.52 7.74; Ir -0.61 -0.28 -8.56; N 4.37 2.09 7.15; Ir 2.12 -0.26 -8.56; Ir 0.77 2.08 -8.55; Al 0.76 -4.19 7.75; Al 7.10 0.52 5.26; Al 3.47 -2.62 7.71; Ir 6.21 -1.06 -6.37; Ir 0.77 -2.63 -8.56; Ir -1.94 2.07 -8.56; Al -4.68 -1.05 7.72; Ir -1.95 -2.63 -8.55; Ir -3.31 -0.26 -8.56; Ir 3.50 2.08 -8.56; Ir 3.48 -2.63 -8.55; N 0.76 -1.06 9.60; Ir 4.83 -0.28 -8.56; N 0.76 2.08 9.59; N -1.96 0.51 9.69; Al 6.19 -1.05 7.72; N 7.11 0.51 7.15; N -1.96 -2.63 9.59; N 3.48 0.51 9.69; Al -1.03 -1.09 10.24; Al 1.64 0.51 10.24; Ir -6.04 -0.28 -8.56; Al -1.03 2.11 10.24; N 3.48 -2.63 9.59; N 0.76 -4.20 9.69; Al 1.69 -2.60 10.24; N -4.67 -1.06 9.60; Ir 0.78 0.52 -10.76; Ir -0.61 -1.83 -10.76; Al -3.80 0.51 10.24; Ir -1.96 0.51 -10.77; Al 1.69 3.62 10.24; Ir 2.12 -1.86 -10.76; Ir -0.60 2.85 -10.76; Al 4.40 -1.09 10.24; Ir 3.48 0.51 -10.77; Ir 2.11 2.88 -10.76; Al 4.41 2.11 10.24; Ir -3.32 -1.86 -10.76; Ir 7.56 -0.26 -8.56; N 6.20 -1.06 9.60; Ir 0.76 -4.20 -10.77; Ir -4.66 0.52 -10.76; Ir 4.83 -1.83 -10.76; Ir 6.22 0.52 -10.76; Al 7.07 0.51 10.24"}, "run_times": ["relaxations with the learned potential PET-MAD, which propose the guest's sites, 4 runs (108 to 141 atoms): 73 to 374 s each on 16 vCPUs (AMD EPYC, Intel Xeon).", "r²SCAN relaxation, 15 runs (108 to 142 atoms): 135 to 2,386 s each on 8 vCPUs (AMD EPYC, AMD EPYC 9755, Intel Xeon).", "r²SCAN single point, with a search for lower electronic states, in the DFT code, 8 runs (108 to 142 atoms): 302 to 2,187 s each on 16 vCPUs (AMD EPYC, Intel Xeon).", "r²SCAN single point, with a search for lower electronic states, in the DFT code, 2 runs (109 to 141 atoms): 39 to 128 s each on one H200.", "r²SCAN single point, with a search for lower electronic states, in the DFT code, 5 runs (108 to 142 atoms): 45 to 152 s each on one H100.", "PBEsol stresses of the perfect crystal, for its lattice, in the DFT code (1 atoms): 5 s on 16 vCPUs (AMD EPYC).", "PBEsol single point, with a search for lower electronic states, in the DFT code, 4 runs (109 to 142 atoms): 26 to 86 s each on one H100.", "PBEsol single point, with a search for lower electronic states, in the DFT code, 2 runs (108 to 141 atoms): 21 to 81 s each on one H200.", "RPBE stresses of the perfect crystal, for its lattice, in the DFT code (1 atoms): 5 s on 16 vCPUs (AMD EPYC).", "RPBE single point, with a search for lower electronic states, in the DFT code, 3 runs (108 to 141 atoms): 22 to 77 s each on one H200.", "PBEsol single point, with a search for lower electronic states, in the DFT code, 2 runs (141 to 142 atoms): 329 to 358 s each on 16 vCPUs (Intel Xeon).", "RPBE single point, with a search for lower electronic states, in the DFT code, 2 runs (141 to 142 atoms): 275 to 339 s each on 16 vCPUs (AMD EPYC).", "r²SCAN relaxation, 12 runs (140 to 142 atoms): 1,100 to 5,781 s each on 16 vCPUs (AMD EPYC, Intel Xeon).", "RPBE single point, with a search for lower electronic states, in the DFT code, 3 runs (142 atoms): 59 to 82 s each on one H100."]}